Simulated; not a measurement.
{"formula": "C2H9NO6P2", "space_group": "P-1", "property": "infrared spectrum", "method": {"name": "r²SCAN+rVV10, from the harmonic vibrations at Γ and the Born charges, with the response to a field in r²SCAN", "program": "dft", "known_error": "In our tests of r²SCAN on 200 measured infrared and Raman lines of 41 crystals, half of the frequencies were within 1.6% and nine in ten within 7%, soft ones worst, but no intensity was compared with a measurement."}, "notes": ["By symmetry, the optical modes are 57Ag, seen in Raman spectra alone; and 60Au, seen in infrared spectra alone.", "Only a few kinds of bond are examined in naming a mode's motion, so it may also stretch others.", "The lines are at their harmonic, transverse frequencies, and a negative one is imaginary. Stability away from Γ wasn't calculated. Intensities are areas, averaged over directions and for a mole of the formula as it's written. A relative one has the largest as 100, and is null where symmetry forbids the line. Only the main shares of the kinetic energy are given.", "The remaining notes are on the crystal's structure and ground state.", "The gap in r²SCAN+rVV10 is typically 20 to 30% too narrow, by our tests."], "caution": "Some of these results are doubtful; see the notes after them.", "values": {"infrared_active_lines": 60, "strongest_line_cm-1": null, "as_calculated_for_the_unstable_structure": {"strongest_line_cm-1": 1743, "its_intensity_km_per_mol": 5038, "total_intensity_km_per_mol": 29826, "highest_polar_longitudinal_frequency_cm-1": 3417, "lines": [{"frequency_cm-1": -738, "symmetry": "Au", "relative_intensity": 98, "raman_active": false, "kinetic_energy": "H 75%, P 16%", "motion": "stretches O–H antisymmetrically"}, {"frequency_cm-1": 50, "symmetry": "Ag", "relative_intensity": null, "raman_active": true, "kinetic_energy": "O 47%, P 30%"}, {"frequency_cm-1": 67, "symmetry": "Au", "relative_intensity": 0, "raman_active": false, "kinetic_energy": "O 69%, P 19%"}, {"frequency_cm-1": 85, "symmetry": "Ag", "relative_intensity": null, "raman_active": true, "kinetic_energy": "O 46%, P 26%"}, {"frequency_cm-1": 106, "symmetry": "Au", "relative_intensity": 1, "raman_active": false, "kinetic_energy": "O 61%"}, {"frequency_cm-1": 114, "symmetry": "Ag", "relative_intensity": null, "raman_active": true, "kinetic_energy": "O 58%, H 18%, C 15%"}, {"frequency_cm-1": 128, "symmetry": "Au", "relative_intensity": 0, "raman_active": false, "kinetic_energy": "O 48%, C 19%, H 17%"}, {"frequency_cm-1": 134, "symmetry": "Ag", "relative_intensity": null, "raman_active": true, "kinetic_energy": "O 53%"}, {"frequency_cm-1": 138, "symmetry": "Au", "relative_intensity": 1, "raman_active": false, "kinetic_energy": "O 78%"}, {"frequency_cm-1": 142, "symmetry": "Ag", "relative_intensity": null, "raman_active": true, "kinetic_energy": "O 62%"}, {"frequency_cm-1": 164, "symmetry": "Ag", "relative_intensity": null, "raman_active": true, "kinetic_energy": "O 67%"}, {"frequency_cm-1": 171, "symmetry": "Au", "relative_intensity": 9, "raman_active": false, "kinetic_energy": "O 72%"}, {"frequency_cm-1": 175, "symmetry": "Ag", "relative_intensity": null, "raman_active": true, "kinetic_energy": "O 74%"}, {"frequency_cm-1": 179, "symmetry": "Au", "relative_intensity": 1, "raman_active": false, "kinetic_energy": "O 46%, H 34%"}, {"frequency_cm-1": 191, "symmetry": "Ag", "relative_intensity": null, "raman_active": true, "kinetic_energy": "O 61%, H 18%"}, {"frequency_cm-1": 201, "symmetry": "Au", "relative_intensity": 0, "raman_active": false, "kinetic_energy": "O 66%"}, {"frequency_cm-1": 216, "symmetry": "Ag", "relative_intensity": null, "raman_active": true, "kinetic_energy": "O 66%"}, {"frequency_cm-1": 217, "symmetry": "Au", "relative_intensity": 4, "raman_active": false, "kinetic_energy": "O 53%, H 18%"}, {"frequency_cm-1": 225, "symmetry": "Ag", "relative_intensity": null, "raman_active": true, "kinetic_energy": "H 48%, O 30%"}, {"frequency_cm-1": 233, "symmetry": "Au", "relative_intensity": 6, "raman_active": false, "kinetic_energy": "O 47%, H 39%"}, {"frequency_cm-1": 238, "symmetry": "Ag", "relative_intensity": null, "raman_active": true, "kinetic_energy": "H 43%, O 28%, C 24%"}, {"frequency_cm-1": 242, "symmetry": "Ag", "relative_intensity": null, "raman_active": true, "kinetic_energy": "O 39%, H 37%"}, {"frequency_cm-1": 248, "symmetry": "Au", "relative_intensity": 0, "raman_active": false, "kinetic_energy": "H 54%, O 32%"}, {"frequency_cm-1": 264, "symmetry": "Ag", "relative_intensity": null, "raman_active": true, "kinetic_energy": "H 41%, O 41%, P 15%"}, {"frequency_cm-1": 268, "symmetry": "Au", "relative_intensity": 0, "raman_active": false, "kinetic_energy": "O 53%, H 32%"}, {"frequency_cm-1": 286, "symmetry": "Au", "relative_intensity": 2, "raman_active": false, "kinetic_energy": "O 51%, H 26%, C 20%"}, {"frequency_cm-1": 290, "symmetry": "Ag", "relative_intensity": null, "raman_active": true, "kinetic_energy": "H 27%, N 27%, O 25%"}, {"frequency_cm-1": 291, "symmetry": "Au", "relative_intensity": 12, "raman_active": false, "kinetic_energy": "O 47%, H 23%, C 18%"}, {"frequency_cm-1": 309, "symmetry": "Au", "relative_intensity": 0, "raman_active": false, "kinetic_energy": "N 38%, O 30%, H 27%"}, {"frequency_cm-1": 309, "symmetry": "Ag", "relative_intensity": null, "raman_active": true, "kinetic_energy": "O 47%"}, {"frequency_cm-1": 339, "symmetry": "Ag", "relative_intensity": null, "raman_active": true, "kinetic_energy": "O 44%, H 18%"}, {"frequency_cm-1": 341, "symmetry": "Au", "relative_intensity": 3, "raman_active": false, "kinetic_energy": "O 38%, H 23%, N 20%"}, {"frequency_cm-1": 377, "symmetry": "Ag", "relative_intensity": null, "raman_active": true, "kinetic_energy": "O 50%, H 15%"}, {"frequency_cm-1": 387, "symmetry": "Ag", "relative_intensity": null, "raman_active": true, "kinetic_energy": "O 51%, P 18%"}, {"frequency_cm-1": 402, "symmetry": "Au", "relative_intensity": 2, "raman_active": false, "kinetic_energy": "O 54%, C 21%"}, {"frequency_cm-1": 419, "symmetry": "Au", "relative_intensity": 19, "raman_active": false, "kinetic_energy": "O 62%, P 25%"}, {"frequency_cm-1": 439, "symmetry": "Ag", "relative_intensity": null, "raman_active": true, "kinetic_energy": "O 60%"}, {"frequency_cm-1": 449, "symmetry": "Au", "relative_intensity": 3, "raman_active": false, "kinetic_energy": "O 50%"}, {"frequency_cm-1": 473, "symmetry": "Ag", "relative_intensity": null, "raman_active": true, "kinetic_energy": "O 73%"}, {"frequency_cm-1": 486, "symmetry": "Ag", "relative_intensity": null, "raman_active": true, "kinetic_energy": "O 46%, C 22%"}, {"frequency_cm-1": 496, "symmetry": "Au", "relative_intensity": 0, "raman_active": false, "kinetic_energy": "O 61%"}, {"frequency_cm-1": 505, "symmetry": "Ag", "relative_intensity": null, "raman_active": true, "kinetic_energy": "P 46%, O 40%"}, {"frequency_cm-1": 509, "symmetry": "Au", "relative_intensity": 4, "raman_active": false, "kinetic_energy": "O 47%, P 35%"}, {"frequency_cm-1": 525, "symmetry": "Ag", "relative_intensity": null, "raman_active": true, "kinetic_energy": "O 53%, C 17%, P 15%"}, {"frequency_cm-1": 540, "symmetry": "Au", "relative_intensity": 4, "raman_active": false, "kinetic_energy": "O 59%, P 23%"}, {"frequency_cm-1": 559, "symmetry": "Au", "relative_intensity": 4, "raman_active": false, "kinetic_energy": "O 61%, P 22%"}, {"frequency_cm-1": 618, "symmetry": "Ag", "relative_intensity": null, "raman_active": true, "kinetic_energy": "O 54%, P 33%"}, {"frequency_cm-1": 635, "symmetry": "Au", "relative_intensity": 3, "raman_active": false, "kinetic_energy": "P 37%, O 26%, N 15%"}, {"frequency_cm-1": 661, "symmetry": "Ag", "relative_intensity": null, "raman_active": true, "kinetic_energy": "O 58%, P 21%"}, {"frequency_cm-1": 690, "symmetry": "Ag", "relative_intensity": null, "raman_active": true, "kinetic_energy": "O 83%", "motion": "stretches O–H symmetrically"}, {"frequency_cm-1": 736, "symmetry": "Au", "relative_intensity": 36, "raman_active": false, "kinetic_energy": "H 41%, C 37%"}, {"frequency_cm-1": 782, "symmetry": "Ag", "relative_intensity": null, "raman_active": true, "kinetic_energy": "C 50%, H 32%"}, {"frequency_cm-1": 815, "symmetry": "Au", "relative_intensity": 34, "raman_active": false, "kinetic_energy": "O 43%, H 31%, C 18%"}, {"frequency_cm-1": 904, "symmetry": "Ag", "relative_intensity": null, "raman_active": true, "kinetic_energy": "C 44%, H 30%, N 21%"}, {"frequency_cm-1": 907, "symmetry": "Au", "relative_intensity": 2, "raman_active": false, "kinetic_energy": "C 41%, H 30%, N 21%"}, {"frequency_cm-1": 934, "symmetry": "Au", "relative_intensity": 9, "raman_active": false, "kinetic_energy": "O 71%, P 15%", "motion": "stretches P–O"}, {"frequency_cm-1": 950, "symmetry": "Ag", "relative_intensity": null, "raman_active": true, "kinetic_energy": "H 80%, O 16%", "motion": "turns OH groups"}, {"frequency_cm-1": 951, "symmetry": "Au", "relative_intensity": 3, "raman_active": false, "kinetic_energy": "H 86%", "motion": "turns OH groups"}, {"frequency_cm-1": 958, "symmetry": "Ag", "relative_intensity": null, "raman_active": true, "kinetic_energy": "O 66%, H 21%", "motion": "stretches P–O"}, {"frequency_cm-1": 973, "symmetry": "Au", "relative_intensity": 3, "raman_active": false, "kinetic_energy": "O 65%, P 21%", "motion": "stretches P–O"}, {"frequency_cm-1": 977, "symmetry": "Ag", "relative_intensity": null, "raman_active": true, "kinetic_energy": "O 69%, P 20%", "motion": "stretches P–O"}, {"frequency_cm-1": 992, "symmetry": "Ag", "relative_intensity": null, "raman_active": true, "kinetic_energy": "H 55%, C 30%"}, {"frequency_cm-1": 992, "symmetry": "Au", "relative_intensity": 1, "raman_active": false, "kinetic_energy": "H 56%, C 30%"}, {"frequency_cm-1": 1057, "symmetry": "Ag", "relative_intensity": null, "raman_active": true, "kinetic_energy": "H 42%, O 31%, P 16%"}, {"frequency_cm-1": 1061, "symmetry": "Au", "relative_intensity": 2, "raman_active": false, "kinetic_energy": "H 76%"}, {"frequency_cm-1": 1069, "symmetry": "Ag", "relative_intensity": null, "raman_active": true, "kinetic_energy": "H 39%, O 30%, P 20%", "motion": "stretches P–O"}, {"frequency_cm-1": 1070, "symmetry": "Au", "relative_intensity": 6, "raman_active": false, "kinetic_energy": "H 73%, O 16%", "motion": "bends HO₂ groups"}, {"frequency_cm-1": 1094, "symmetry": "Au", "relative_intensity": 0, "raman_active": false, "kinetic_energy": "H 46%, C 41%"}, {"frequency_cm-1": 1094, "symmetry": "Ag", "relative_intensity": null, "raman_active": true, "kinetic_energy": "C 34%, O 27%, P 19%"}, {"frequency_cm-1": 1098, "symmetry": "Ag", "relative_intensity": null, "raman_active": true, "kinetic_energy": "H 41%, O 23%, C 21%"}, {"frequency_cm-1": 1107, "symmetry": "Au", "relative_intensity": 5, "raman_active": false, "kinetic_energy": "O 40%, H 34%, P 21%", "motion": "stretches P–O"}, {"frequency_cm-1": 1115, "symmetry": "Au", "relative_intensity": 3, "raman_active": false, "kinetic_energy": "H 72%, C 18%"}, {"frequency_cm-1": 1120, "symmetry": "Au", "relative_intensity": 1, "raman_active": false, "kinetic_energy": "H 90%", "motion": "bends HO₂ groups"}, {"frequency_cm-1": 1127, "symmetry": "Ag", "relative_intensity": null, "raman_active": true, "kinetic_energy": "H 58%, O 19%"}, {"frequency_cm-1": 1147, "symmetry": "Ag", "relative_intensity": null, "raman_active": true, "kinetic_energy": "O 52%, P 31%", "motion": "stretches P–O"}, {"frequency_cm-1": 1160, "symmetry": "Ag", "relative_intensity": null, "raman_active": true, "kinetic_energy": "O 55%, P 36%", "motion": "stretches P–O"}, {"frequency_cm-1": 1166, "symmetry": "Au", "relative_intensity": 10, "raman_active": false, "kinetic_energy": "H 36%, O 34%, P 23%", "motion": "stretches P–O"}, {"frequency_cm-1": 1188, "symmetry": "Au", "relative_intensity": 17, "raman_active": false, "kinetic_energy": "H 40%, O 27%, P 21%", "motion": "stretches P–O"}, {"frequency_cm-1": 1206, "symmetry": "Au", "relative_intensity": 6, "raman_active": false, "kinetic_energy": "H 45%, C 24%"}, {"frequency_cm-1": 1206, "symmetry": "Ag", "relative_intensity": null, "raman_active": true, "kinetic_energy": "H 50%, C 34%"}, {"frequency_cm-1": 1224, "symmetry": "Ag", "relative_intensity": null, "raman_active": true, "kinetic_energy": "H 86%", "motion": "turns OH groups"}, {"frequency_cm-1": 1224, "symmetry": "Au", "relative_intensity": 3, "raman_active": false, "kinetic_energy": "H 66%"}, {"frequency_cm-1": 1247, "symmetry": "Ag", "relative_intensity": null, "raman_active": true, "kinetic_energy": "H 47%, C 39%"}, {"frequency_cm-1": 1254, "symmetry": "Au", "relative_intensity": 5, "raman_active": false, "kinetic_energy": "H 41%, C 23%"}, {"frequency_cm-1": 1259, "symmetry": "Au", "relative_intensity": 6, "raman_active": false, "kinetic_energy": "H 69%"}, {"frequency_cm-1": 1271, "symmetry": "Au", "relative_intensity": 6, "raman_active": false, "kinetic_energy": "H 66%, O 15%"}, {"frequency_cm-1": 1318, "symmetry": "Ag", "relative_intensity": null, "raman_active": true, "kinetic_energy": "H 86%", "motion": "turns OH groups"}, {"frequency_cm-1": 1402, "symmetry": "Au", "relative_intensity": 0, "raman_active": false, "kinetic_energy": "H 84%, C 16%", "motion": "bends CH₃ groups"}, {"frequency_cm-1": 1409, "symmetry": "Ag", "relative_intensity": null, "raman_active": true, "kinetic_energy": "H 84%, C 16%", "motion": "bends CH₃ groups"}, {"frequency_cm-1": 1453, "symmetry": "Au", "relative_intensity": 4, "raman_active": false, "kinetic_energy": "H 95%", "motion": "bends HO₂ groups"}, {"frequency_cm-1": 1474, "symmetry": "Ag", "relative_intensity": null, "raman_active": true, "kinetic_energy": "H 96%", "motion": "bends CH₃ groups"}, {"frequency_cm-1": 1477, "symmetry": "Au", "relative_intensity": 2, "raman_active": false, "kinetic_energy": "H 96%", "motion": "bends CH₃ groups"}, {"frequency_cm-1": 1483, "symmetry": "Au", "relative_intensity": 4, "raman_active": false, "kinetic_energy": "H 95%"}, {"frequency_cm-1": 1484, "symmetry": "Ag", "relative_intensity": null, "raman_active": true, "kinetic_energy": "H 96%", "motion": "bends CH₃ groups"}, {"frequency_cm-1": 1488, "symmetry": "Au", "relative_intensity": 2, "raman_active": false, "kinetic_energy": "H 96%", "motion": "bends CH₃ groups"}, {"frequency_cm-1": 1546, "symmetry": "Ag", "relative_intensity": null, "raman_active": true, "kinetic_energy": "H 88%", "motion": "bends NH₃ groups"}, {"frequency_cm-1": 1551, "symmetry": "Au", "relative_intensity": 5, "raman_active": false, "kinetic_energy": "H 87%", "motion": "bends NH₃ groups"}, {"frequency_cm-1": 1612, "symmetry": "Ag", "relative_intensity": null, "raman_active": true, "kinetic_energy": "H 96%", "motion": "bends NH₃ groups"}, {"frequency_cm-1": 1618, "symmetry": "Au", "relative_intensity": 8, "raman_active": false, "kinetic_energy": "H 96%", "motion": "bends NH₃ groups"}, {"frequency_cm-1": 1629, "symmetry": "Ag", "relative_intensity": null, "raman_active": true, "kinetic_energy": "H 96%", "motion": "bends NH₃ groups"}, {"frequency_cm-1": 1631, "symmetry": "Au", "relative_intensity": 14, "raman_active": false, "kinetic_energy": "H 95%", "motion": "bends NH₃ groups"}, {"frequency_cm-1": 1740, "symmetry": "Ag", "relative_intensity": null, "raman_active": true, "kinetic_energy": "H 83%", "motion": "stretches O–H"}, {"frequency_cm-1": 1743, "symmetry": "Au", "relative_intensity": 100, "raman_active": false, "kinetic_energy": "H 84%", "motion": "stretches O–H"}, {"frequency_cm-1": 2473, "symmetry": "Ag", "relative_intensity": null, "raman_active": true, "kinetic_energy": "H 91%", "motion": "stretches O–H"}, {"frequency_cm-1": 2648, "symmetry": "Au", "relative_intensity": 69, "raman_active": false, "kinetic_energy": "H 93%", "motion": "stretches O–H"}, {"frequency_cm-1": 3035, "symmetry": "Au", "relative_intensity": 0, "raman_active": false, "kinetic_energy": "H 97%", "motion": "stretches C–H symmetrically"}, {"frequency_cm-1": 3036, "symmetry": "Ag", "relative_intensity": null, "raman_active": true, "kinetic_energy": "H 97%", "motion": "stretches C–H symmetrically"}, {"frequency_cm-1": 3040, "symmetry": "Au", "relative_intensity": 28, "raman_active": false, "kinetic_energy": "H 93%", "motion": "stretches N–H"}, {"frequency_cm-1": 3041, "symmetry": "Ag", "relative_intensity": null, "raman_active": true, "kinetic_energy": "H 93%", "motion": "stretches N–H"}, {"frequency_cm-1": 3109, "symmetry": "Ag", "relative_intensity": null, "raman_active": true, "kinetic_energy": "H 91%", "motion": "stretches C–H antisymmetrically"}, {"frequency_cm-1": 3110, "symmetry": "Au", "relative_intensity": 0, "raman_active": false, "kinetic_energy": "H 91%", "motion": "stretches C–H antisymmetrically"}, {"frequency_cm-1": 3153, "symmetry": "Ag", "relative_intensity": null, "raman_active": true, "kinetic_energy": "H 91%", "motion": "stretches C–H antisymmetrically"}, {"frequency_cm-1": 3153, "symmetry": "Au", "relative_intensity": 0, "raman_active": false, "kinetic_energy": "H 91%", "motion": "stretches C–H antisymmetrically"}, {"frequency_cm-1": 3328, "symmetry": "Au", "relative_intensity": 6, "raman_active": false, "kinetic_energy": "H 95%", "motion": "stretches N–H"}, {"frequency_cm-1": 3329, "symmetry": "Ag", "relative_intensity": null, "raman_active": true, "kinetic_energy": "H 95%", "motion": "stretches N–H"}, {"frequency_cm-1": 3411, "symmetry": "Au", "relative_intensity": 6, "raman_active": false, "kinetic_energy": "H 92%", "motion": "stretches N–H antisymmetrically"}, {"frequency_cm-1": 3412, "symmetry": "Ag", "relative_intensity": null, "raman_active": true, "kinetic_energy": "H 92%", "motion": "stretches N–H antisymmetrically"}]}}, "structure": {"cell": {"a": 5.51, "b": 5.865, "c": 11.196, "alpha": 83.16, "beta": 82.23, "gamma": 76.93}, "sites": [["C", "2i", 0.1104, 0.8265, 0.6396], ["C", "2i", 0.2004, 0.6448, 0.7425], ["H", "1a", 0, 0, 0], ["H", "1e", 0.5, 0.5, 0], ["H", "2i", 0.0352, 0.3953, 0.8621], ["H", "2i", 0.0524, 0.0443, 0.3267], ["H", "2i", 0.0585, 0.7421, 0.5678], ["H", "2i", 0.0633, 0.5517, 0.2752], ["H", "2i", 0.1695, 0.3561, 0.1774], ["H", "2i", 0.2585, 0.9181, 0.6023], ["H", "2i", 0.338, 0.3536, 0.5138], ["H", "2i", 0.4543, 0.9288, 0.1956], ["P", "2i", 0.2852, 0.7785, 0.8684], ["P", "2i", 0.4631, 0.4199, 0.6812], ["O", "2i", 0.075, 0.9924, 0.8942], ["O", "2i", 0.2933, 0.5894, 0.9749], ["O", "2i", 0.3391, 0.2846, 0.6029], ["O", "2i", 0.3368, 0.4668, 0.3889], ["O", "2i", 0.4427, 0.7457, 0.2108], ["O", "2i", 0.4624, 0.1579, 0.1742], ["N", "2i", 0.0091, 0.4772, 0.2073]], "relaxed_in": "r²SCAN+rVV10", "starting_structure": "a measured one from the Crystallography Open Database"}, "ground_state": {"method": "r²SCAN+rVV10", "program": "dft", "energy_above_hull_meV_per_atom": 76, "magnetic_order": "none"}, "notes_on_the_results": {"notes": ["The second strongest line, at 738i cm⁻¹, is 98% as strong as the strongest, so a small error could make them change places. No line or strength counts as a value, since the structure is unstable.", "The Born charges, as means over directions and each element's atoms, are −0.19 for C, 0.54 for H, 2.98 for P, −1.63 for O and −0.67 for N. A line's dipole needn't follow from the mean Born charges, since their principal values run from −0.69 to 0.20 for C, from −0.10 to 3.02 for H, from −3.01 to −0.86 for O and from −0.99 to −0.47 for N.", "An imaginary frequency means that in r²SCAN+rVV10 the crystal would distort along that vibration. Moving the atoms along the vibration at 738i cm⁻¹ would lower the space group to P1.", "A proton lies in a short hydrogen bond, which harmonic vibrations describe poorly."]}, "run_times": {"this_property": ["r²SCAN+rVV10 finite-difference Γ-point phonons with their ground state (40 atoms, 32 k-points): 12 min on 16 vCPUs (Intel Xeon).", "r²SCAN DFPT permittivity and Born charges with their ground state (40 atoms, 32 k-points, further k-points of its own for the field's response): 25 s on 16 vCPUs (Intel Xeon).", "Together these used 3.3 vCPU-hours."]}}